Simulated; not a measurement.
{"material": "amorphous P₀.₈Nb₀.₂O₂.₅ on GaN", "family": "amorphous insulators on GaN and silicon carbide", "design": {"channel": "GaN", "host": "P", "guest": "Nb", "share": 0.2, "nitrogen": 0}, "what": "one cell of amorphous P₀.₈Nb₀.₂O₂.₅", "formula": "Nb6O75P24", "method": "Quenched from the melt with the learned potential PET-MAD, which also gave the vibrations, and relaxed with its cell in r²SCAN (our DFT code). The gap with vibrations is from one snapshot, so its difference from the gap at rest is noisy. A gap is at Γ. It passes over one filled level for every 20 anions, and up to as many empty ones that are spread over fewer than ten atoms. The optical permittivity is from r²SCAN in VASP.", "check_against_measurements": {"summary": "Barriers for holes were compared with 18 photoemission values from three groups, mostly of simple oxides on GaN. A change of insulator within one group's values was 0.63 eV off, against 1.03 eV for predicting no change, but among the metal oxides alone it was hardly better than predicting no change. Barriers for electrons failed the same check (1.6 eV off, no better than no change), and oxynitrides, the interface's own dipole and the other properties are unchecked.", "properties": {"barrier for holes": {"bar": "missed, with an error in a change of 0.63 eV, where 0.5 was allowed and predicting no change gives 1.03", "least_change_taken_as_resolved": "0.65 eV"}}, "failed": {"barrier for electrons": "an error in a change of 1.63 eV, against a bar of 0.50 and 1.60 for predicting no change"}}, "known_limit": "Against 12 measured cases on GaN and SiC, ten of this method's conduction edges were within about 0.8 eV, as often high as low. MgO's was about 3 eV too low, and that of an oxide of Al and Ti 1.5 eV too high. So a change in the barrier for electrons between insulators was no better than predicting none.", "caveats": ["By our own rule, a cell is partly crystallised if its cations' strongest Bragg peak is over half a perfect crystal's. Glassy ones have 0.15 to 0.4 of it, and some lie between.", "The hybrid's gaps of these glasses can miss those of real films by about 2 eV either way. Silica's is 9.9 eV against a measured 8.9 (Afanas'ev and Stesmans, 2000), and MgO's barriers on GaN are 2.3 eV for holes and 0.1 for electrons, against a measured 1.2 and 2.8 (Supardan and colleagues, 2019)."], "quench_ps": 14.4, "partly_crystallised": false, "density_g_cm3": 2.276, "optical_permittivity_zz": 2.221, "gap_ev": {"r2scan": 3.761, "hse06": 4.991, "dielectric_dependent_pbe0": 7.873, "dielectric_dependent_pbe0_with_vibrations": 7.659}, "cations": {"Nb": {"anions_around": 5.667, "median_bond_angstrom": 2.055}, "P": {"anions_around": 4.0, "median_bond_angstrom": 1.567}}, "largest_force_left_ev_angstrom": 0.072, "structure_from_learned_potential": {"lattice_angstrom": [[12.286, 0.0, 0.0], [0.0, 12.286, 0.0], [0.0, 0.0, 12.286]], "sites_fractional": [["P", 0.3073, 0.3075, 0.6603], ["O", 0.71, 0.2994, 0.957], ["P", 0.3965, 0.1138, 0.5408], ["O", 0.3084, 0.0951, 0.4649], ["Nb", 0.147, 0.7363, 0.2335], ["O", 0.3926, 0.4563, 0.2598], ["O", 0.7206, 0.0923, 0.9127], ["P", 0.403, 0.4205, 0.4864], ["O", 0.8899, 0.3124, 0.3526], ["O", 0.2823, 0.4517, 0.45], ["P", 0.3731, 0.5842, 0.227], ["O", 0.1751, 0.4823, 0.0017], ["O", 0.3609, 0.8328, 0.6698], ["O", 0.8754, 0.7614, 0.1411], ["O", 0.1313, 0.6882, 0.3985], ["O", 0.1893, 0.7688, 0.7457], ["O", 0.2198, 0.2274, 0.2238], ["P", 0.2659, 0.2395, 0.103], ["O", 0.4479, 0.6591, 0.283], ["O", 0.5513, 0.1673, 0.0075], ["O", 0.8429, 0.1224, 0.2809], ["P", 0.6706, 0.1733, 0.9871], ["O", 0.8739, 0.9222, 0.2643], ["Nb", 0.4247, 0.0579, 0.9634], ["Nb", 0.4899, 0.6822, 0.4802], ["O", 0.1939, 0.8212, 0.5469], ["P", 0.8879, 0.6647, 0.2213], ["O", 0.6719, 0.5393, 0.2631], ["O", 0.8053, 0.6849, 0.3148], ["O", 0.7796, 0.5193, 0.4434], ["O", 0.2016, 0.9695, 0.6887], ["O", 0.6087, 0.2352, 0.342], ["O", 0.9369, 0.9875, 0.6778], ["O", 0.3112, 0.6074, 0.7965], ["Nb", 0.0548, 0.3667, 0.9948], ["O", 0.0455, 0.8516, 0.2011], ["O", 0.3579, 0.1116, 0.8565], ["P", 0.7781, 0.0085, 0.2953], ["P", 0.7217, 0.5185, 0.1482], ["O", 0.2828, 0.7594, 0.9331], ["O", 0.0049, 0.913, 0.455], ["O", 0.1715, 0.2501, 0.0257], ["P", 0.236, 0.6882, 0.8369], ["P", 0.0988, 0.5822, 0.9929], ["O", 0.7456, 0.3899, 0.1478], ["P", 0.7836, 0.3049, 0.0635], ["O", 0.5375, 0.9808, 0.8952], ["O", 0.3252, 0.688, 0.4774], ["P", 0.2321, 0.8587, 0.6657], ["O", 0.2477, 0.8246, 0.3393], ["O", 0.4031, 0.5474, 0.1022], ["O", 0.3707, 0.1993, 0.6365], ["O", 0.6349, 0.6717, 0.4121], ["O", 0.7415, 0.1886, 0.0992], ["P", 0.5636, 0.2575, 0.4494], ["O", 0.0853, 0.4672, 0.519], ["O", 0.6837, 0.9993, 0.2251], ["O", 0.9888, 0.5222, 0.9862], ["O", 0.4729, 0.5154, 0.4621], ["O", 0.2527, 0.6073, 0.2344], ["P", 0.4253, 0.4223, 0.1376], ["O", 0.3875, 0.4001, 0.6122], ["O", 0.5295, 0.3733, 0.1149], ["O", 0.1476, 0.3203, 0.3829], ["P", 0.9309, 0.8839, 0.1565], ["P", 0.1095, 0.2798, 0.269], ["O", 0.9025, 0.3129, 0.0444], ["O", 0.427, 0.0142, 0.6182], ["O", 0.2115, 0.3055, 0.5704], ["O", 0.6665, 0.5606, 0.0536], ["O", 0.511, 0.1429, 0.4971], ["P", 0.8817, 0.8733, 0.7079], ["O", 0.9523, 0.7874, 0.7486], ["P", 0.7249, 0.5958, 0.3737], ["Nb", 0.6548, 0.9862, 0.7893], ["O", 0.0698, 0.3621, 0.191], ["P", 0.9149, 0.1971, 0.3581], ["O", 0.2745, 0.3269, 0.7709], ["P", 0.1707, 0.3944, 0.4858], ["O", 0.1221, 0.6435, 0.8821], ["O", 0.8457, 0.5605, 0.1616], ["O", 0.107, 0.6642, 0.083], ["P", 0.2439, 0.8578, 0.0151], ["O", 0.6054, 0.3229, 0.5395], ["O", 0.2484, 0.8052, 0.1313], ["P", 0.4639, 0.8931, 0.6202], ["O", 0.5176, 0.6604, 0.612], ["O", 0.4823, 0.8487, 0.5063], ["O", 0.7727, 0.9891, 0.4181], ["O", 0.3454, 0.1504, 0.0879], ["O", 0.1419, 0.9074, 0.9816], ["O", 0.8232, 0.8577, 0.5941], ["O", 0.0359, 0.1804, 0.2937], ["Nb", 0.9037, 0.9805, 0.5201], ["O", 0.4316, 0.3149, 0.4278], ["O", 0.0406, 0.3307, 0.8644], ["P", 0.2269, 0.7545, 0.4418], ["O", 0.0013, 0.6477, 0.2584], ["O", 0.5575, 0.8827, 0.6971], ["O", 0.9294, 0.1373, 0.4656], ["O", 0.3476, 0.9297, 0.0141], ["O", 0.3236, 0.3546, 0.0986], ["O", 0.6551, 0.0885, 0.6966], ["O", 0.9162, 0.9504, 0.061], ["O", 0.7848, 0.9012, 0.7893]]}, "structure_after_r2scan": {"lattice_angstrom": [[12.247, 0.129, -0.154], [0.129, 12.607, 0.121], [-0.154, 0.121, 11.821]], "sites_fractional": [["P", 0.3045, 0.2653, 0.6555], ["O", 0.7089, 0.2964, 0.9406], ["P", 0.4028, 0.0959, 0.5078], ["O", 0.3091, 0.066, 0.4401], ["Nb", 0.1524, 0.7287, 0.2574], ["O", 0.4064, 0.4538, 0.2622], ["O", 0.7373, 0.0904, 0.9267], ["P", 0.3891, 0.4114, 0.505], ["O", 0.8642, 0.2996, 0.281], ["O", 0.2671, 0.4503, 0.4747], ["P", 0.378, 0.5799, 0.2396], ["O", 0.173, 0.5085, 0.9907], ["O", 0.3659, 0.858, 0.6746], ["O", 0.8698, 0.7356, 0.1754], ["O", 0.1368, 0.6808, 0.428], ["O", 0.1982, 0.8345, 0.7827], ["O", 0.2093, 0.2168, 0.1847], ["P", 0.2613, 0.2579, 0.0693], ["O", 0.4537, 0.6487, 0.3009], ["O", 0.5596, 0.1675, 0.0031], ["O", 0.8747, 0.0977, 0.2594], ["P", 0.6794, 0.1756, 0.9878], ["O", 0.8508, 0.9031, 0.2718], ["Nb", 0.4388, 0.0488, 0.9741], ["Nb", 0.4988, 0.6618, 0.511], ["O", 0.1908, 0.8123, 0.5751], ["P", 0.8975, 0.6357, 0.2507], ["O", 0.6823, 0.5144, 0.2869], ["O", 0.8235, 0.6416, 0.3557], ["O", 0.7759, 0.4807, 0.4833], ["O", 0.2101, 0.9987, 0.6549], ["O", 0.4415, 0.2212, 0.2534], ["O", 0.9413, 0.008, 0.685], ["O", 0.3055, 0.657, 0.7947], ["Nb", 0.0465, 0.4014, 0.9766], ["O", 0.0347, 0.8321, 0.2352], ["O", 0.3808, 0.0549, 0.8429], ["P", 0.7813, 0.0122, 0.2865], ["P", 0.7223, 0.5222, 0.1626], ["O", 0.2905, 0.7778, 0.9638], ["O", 0.0075, 0.9634, 0.4531], ["O", 0.1662, 0.2877, 0.9901], ["P", 0.2369, 0.7311, 0.8539], ["P", 0.0993, 0.6086, 0.9953], ["O", 0.7271, 0.4026, 0.1249], ["P", 0.7812, 0.319, 0.0514], ["O", 0.5628, 0.9661, 0.9365], ["O", 0.3318, 0.6806, 0.5152], ["P", 0.2375, 0.8876, 0.6703], ["O", 0.2532, 0.8126, 0.3673], ["O", 0.3928, 0.5561, 0.1059], ["O", 0.3772, 0.1728, 0.6113], ["O", 0.6423, 0.6386, 0.4406], ["O", 0.7514, 0.2062, 0.1013], ["P", 0.5049, 0.2443, 0.3564], ["O", 0.0598, 0.417, 0.489], ["O", 0.686, 0.0221, 0.2109], ["O", 0.9868, 0.5583, 0.984], ["O", 0.4629, 0.5015, 0.4945], ["O", 0.2573, 0.6007, 0.2579], ["P", 0.4198, 0.4298, 0.129], ["O", 0.3785, 0.3683, 0.6304], ["O", 0.5183, 0.3883, 0.0812], ["O", 0.1863, 0.3166, 0.3553], ["P", 0.9207, 0.8545, 0.1756], ["P", 0.1182, 0.2808, 0.2486], ["O", 0.8966, 0.3422, 0.0272], ["O", 0.467, 0.0067, 0.581], ["O", 0.2076, 0.2801, 0.5613], ["O", 0.6645, 0.5948, 0.0856], ["O", 0.5031, 0.1443, 0.4486], ["P", 0.8916, 0.8926, 0.7056], ["O", 0.9693, 0.8078, 0.7383], ["P", 0.7316, 0.5604, 0.4053], ["Nb", 0.6622, 0.9812, 0.8126], ["O", 0.0712, 0.3688, 0.1779], ["P", 0.9116, 0.2001, 0.3257], ["O", 0.2717, 0.2596, 0.7713], ["P", 0.1665, 0.3707, 0.4739], ["O", 0.1222, 0.6852, 0.891], ["O", 0.8517, 0.5413, 0.1806], ["O", 0.114, 0.6755, 0.0981], ["P", 0.2548, 0.8733, 0.0495], ["O", 0.6101, 0.295, 0.3668], ["O", 0.2516, 0.8107, 0.1643], ["P", 0.4782, 0.8901, 0.6236], ["O", 0.5316, 0.6414, 0.6482], ["O", 0.498, 0.822, 0.5211], ["O", 0.7699, 0.0135, 0.4144], ["O", 0.3399, 0.1764, 0.0336], ["O", 0.1555, 0.9304, 0.0127], ["O", 0.8307, 0.8882, 0.5874], ["O", 0.0423, 0.1933, 0.2917], ["Nb", 0.9035, 0.0209, 0.5225], ["O", 0.4112, 0.3158, 0.4344], ["O", 0.0254, 0.3836, 0.8378], ["P", 0.2323, 0.7446, 0.4736], ["O", 0.0155, 0.6214, 0.2766], ["O", 0.5639, 0.8816, 0.7155], ["O", 0.9129, 0.1715, 0.4514], ["O", 0.3613, 0.9382, 0.0568], ["O", 0.3118, 0.3687, 0.0998], ["O", 0.6387, 0.0855, 0.7209], ["O", 0.9134, 0.9052, 0.0652], ["O", 0.7979, 0.9076, 0.7946]]}, "run_times": ["r²SCAN and HSE06 on the channel's crystal in our DFT code (4 atoms): 11 s on 16 vCPUs (Intel Xeon).", "melt, quench and vibrations of the glass with PET-MAD, 6 runs (105 atoms): 2,939 to 4,250 s each on 4 vCPUs (AMD EPYC).", "r²SCAN relaxation of the glass in our DFT code, 6 runs (105 atoms): 269 to 955 s each on 16 vCPUs (Intel Xeon).", "levels of the glass in our DFT code, once with HSE06 and twice with dielectric-dependent PBE0, 6 runs (105 atoms): 385 to 1,620 s each on 16 vCPUs (Intel Xeon).", "melt and quench of the insulator on the channel with PET-MAD, 10 runs (282 atoms): 523 to 1,828 s each on 16 vCPUs (AMD EPYC, Intel Xeon).", "r²SCAN relaxation of the stack in our DFT code, 10 runs (372 atoms): 819 to 1,743 s each on 16 vCPUs (Intel Xeon)."]}